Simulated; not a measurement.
{"formula": "NiAuF5", "space_group": "C2/c", "property": "effective masses", "method": {"name": "r²SCAN+U without spin–orbit coupling or phonons, as the bare bands' conductivity masses, averaged over each edge's carriers at 300 K", "program": "The DFT code and BoltzTraP2 26.3.1"}, "notes": ["A carrier's mass is the harmonic mean over directions.", "The distance to the next band is the least at one k-point, among the states within 0.1 eV of the edge.", "Spin–orbit coupling on its heavy atoms can change the masses markedly.", "The moments are held in their order, which a real crystal may have lost at 300 K. Another order, even of nearly the same energy, can halve or double a heavy mass.", "Values are capped at 50 mₑ. A heavier mass is only rough, and the interpolation's noise can make it far too light.", "These masses can depend strongly on the U, and with the same U two codes differed by a quarter in one of our tests. Real carriers in such a crystal may hop as small polarons, which are left out.", "Coordinates of k are in the reciprocal axes of the conventional cell.", "The remaining notes are on the crystal's structure and ground state.", "In our tests on five chlorides and bromides, the gap in r²SCAN with a U was up to 1.5 eV too narrow. We have tested no fluoride, whose gap may be several eV too narrow.", "r²SCAN+U can choose the wrong magnetic order, or give one to a crystal that really has none."], "caution": "Some of these results are doubtful; see the notes after them.", "values": {"electron_mass_mₑ": 18, "electron_masses_by_direction_mₑ": {"along b": 12, "at 3° from [101]": 17, "at 13° from [10−1]": "over 50"}, "electron_density_of_states_mass_mₑ": 18, "effective_density_of_conduction_states_at_300_K_per_cm3": 1.9e+21, "conduction_bottom_at": "zone-boundary point k = (0.5, 0.5, −0.5)", "distance_to_the_next_conduction_band_of_its_spin_eV": 0.01, "hole_mass_mₑ": 5.2, "hole_masses_by_direction_mₑ": {"along c": 1.9, "along b": 31, "normal to the bc plane": 45}, "hole_density_of_states_mass_mₑ": 12, "effective_density_of_valence_states_at_300_K_per_cm3": 1e+21, "valence_top_at": "near k = (0.32, 0.19, −0.04)", "distance_to_the_next_valence_band_of_its_spin_eV": 0.13}, "structure": {"cell": {"a": 6.108, "b": 8.353, "c": 7.173, "beta": 96.43}, "sites": [["Ni", "4a", 0, 0, 0], ["Au", "4e", 0, 0.3702, 0.25], ["F", "4e", 0, 0.8987, 0.25], ["F", "8f", 0.1325, 0.1896, 0.3874], ["F", "8f", 0.1648, 0.4626, 0.9006]], "relaxed_in": "r²SCAN+U (U = 2.4 eV on Ni)", "starting_structure": "a calculated one from the Alexandria database"}, "ground_state": {"method": "r²SCAN+U", "program": "dft", "energy_above_hull_meV_per_atom": 98, "magnetic_order": "antiferromagnetic"}, "notes_on_the_results": {"notes": ["Electrons, whose edge lies at the zone-boundary point k = (0.5, 0.5, −0.5): 11.7 mₑ along b, 16.6 at 3° from [101] and 57 at 13° from [10−1], with a harmonic mean of 18.4. Their density-of-states mass, with all bands and valleys, is 17.8 mₑ. At the edge's own wavevector, the next band of its spin lies 0.28 eV higher. Among the states within 0.1 eV of the edge, that vertical distance falls to about 0.01 eV.", "HSE06 puts the valence top at zone-boundary point k = (0.5, 0.5, 0), so the holes' masses may differ from these."], "on_the_method": {"known_error": "We have no test on magnets or on bands as narrow as its electrons' and holes', whose masses depend strongly on the functional and the U, and whose real carriers often hop as small polarons."}}, "run_times": {"this_property": ["r²SCAN+U single point with band energies, 6 runs (14 atoms, 216 k-points, spin-polarised): from 24 s (bands at 2 k-points) to 52 s (bands at 320 k-points) on 16 vCPUs (AMD EPYC), summing to 3.9 min.", "BoltzTraP2, band interpolation and Boltzmann transport (14 atoms, 12 bands, 417 irreducible k-points): 14 s on 4 vCPUs (AMD EPYC).", "Together these used 63 vCPU-minutes."]}}